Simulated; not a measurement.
{"formula": "MgSnP2O7", "space_group": "P2_1/c", "property": "electric field gradients and quadrupole couplings", "method": {"name": "r²SCAN", "program": "dft", "known_error": "In our tests on 74 crystals, 83 quadrupole couplings of various elements lay typically 10% from the measured ones, and within 25% four times in five, though small ones can be far off."}, "notes": ["The gradients are for atoms at rest. Vzz is the tensor's principal value of largest size. A coupling is the size of eQVzz/h, for the isotope's tabulated quadrupole moment Q (Stone, IAEA, INDC(NDS)-0833, 2021). A site's number counts its element's sites in the structure's order.", "Spin–orbit coupling is left out, which can move the gradients at and beside Sn. In our tests it moved some heavy elements' by next to nothing, and Bi's in Bi₂Se₃ by over half.", "The remaining notes are on the crystal's structure and ground state.", "The gap in r²SCAN is typically 20 to 30% too narrow, by our tests."], "caution": "The crystal's structure or ground state is in some doubt; see the notes after the results.", "values": {"sites": {"Mg": {"Vzz_1e21_V_per_m2": 1.55, "asymmetry": 0.28, "Vzz_axis": "at 36° to its shortest bond (to O)", "isotope": "25Mg", "quadrupole_coupling_size_MHz": 7.46, "highest_NQR_line_MHz": 2.21}, "Sn": {"Vzz_1e21_V_per_m2": -20.1, "asymmetry": 0.27}, "P1": {"Vzz_1e21_V_per_m2": 5.23, "asymmetry": 0.59}, "P2": {"Vzz_1e21_V_per_m2": 5.25, "asymmetry": 0.52}, "O1": {"Vzz_1e21_V_per_m2": 9.12, "asymmetry": 0.23, "isotope": "17O", "quadrupole_coupling_size_MHz": 5.64, "highest_NQR_line_MHz": 1.68}, "O2": {"Vzz_1e21_V_per_m2": 8.91, "asymmetry": 0.09, "isotope": "17O", "quadrupole_coupling_size_MHz": 5.52, "highest_NQR_line_MHz": 1.65}, "O3": {"Vzz_1e21_V_per_m2": 8.8, "asymmetry": 0.5, "isotope": "17O", "quadrupole_coupling_size_MHz": 5.45, "highest_NQR_line_MHz": 1.57}, "O4": {"Vzz_1e21_V_per_m2": 14.6, "asymmetry": 0.27, "isotope": "17O", "quadrupole_coupling_size_MHz": 9.05, "highest_NQR_line_MHz": 2.68}, "O5": {"Vzz_1e21_V_per_m2": 8.9, "asymmetry": 0.16, "isotope": "17O", "quadrupole_coupling_size_MHz": 5.51, "highest_NQR_line_MHz": 1.64}, "O6": {"Vzz_1e21_V_per_m2": 8.96, "asymmetry": 0.65, "isotope": "17O", "quadrupole_coupling_size_MHz": 5.55, "highest_NQR_line_MHz": 1.56}, "O7": {"Vzz_1e21_V_per_m2": 9.12, "asymmetry": 0.36, "isotope": "17O", "quadrupole_coupling_size_MHz": 5.64, "highest_NQR_line_MHz": 1.65}}}, "structure": {"cell": {"a": 6.971, "b": 9.402, "c": 9.316, "beta": 109.73}, "sites": [["Mg", "4e", 0.1881, 0.0564, 0.2941], ["Sn", "4e", 0.303, 0.1134, 0.9483], ["P", "4e", 0.0159, 0.7055, 0.9608], ["P", "4e", 0.4044, 0.7355, 0.7275], ["O", "4e", 0.0163, 0.5945, 0.8444], ["O", "4e", 0.011, 0.1435, 0.0991], ["O", "4e", 0.1504, 0.181, 0.4642], ["O", "4e", 0.2252, 0.6847, 0.0983], ["O", "4e", 0.3603, 0.5778, 0.7207], ["O", "4e", 0.4025, 0.2291, 0.3121], ["O", "4e", 0.4206, 0.696, 0.3776]], "relaxed_in": "r²SCAN", "starting_structure": "a calculated one from the Materials Project"}, "ground_state": {"method": "r²SCAN", "program": "dft", "energy_above_hull_meV_per_atom": 36, "magnetic_order": "none"}, "notes_on_the_results": {"notes": ["The remaining notes are on the crystal's structure and ground state.", "The crystal's relaxation moved far from the starting structure.", "Learned potentials relaxed some other structures of this formula and put them higher, and DFT didn't calculate them, so one may still be lower."]}, "run_times": {"this_property": ["r²SCAN single point with electric field gradients (44 atoms, 72 k-points): 18 s on 16 vCPUs (AMD EPYC)."]}}